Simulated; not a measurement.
{"step": "Si(CH3)2(CHCH2)* → Si(CH3)2* + CH2CH*", "face": "θ-CuAl₂(101)", "about": "Part of a network of reactions for the thermal atomic layer deposition of CuAl2 on itself. The slab was cut from the crystal at rev-vdW-DF2's lattice (a = 6.044, c = 4.870 Å), and is 6.3 Å thick, with its lowest 42% of atoms held and Al and Cu outermost. In rev-vdW-DF2 its surface energy is 20% above that of the lowest face that was tried, (001), at chemical potentials midway between those of the film's equilibria with its two neighbouring solids. In rev-vdW-DF2's tests of this slab with Cl, CO and an adatom, a finer k-mesh than the energies' moved an energy of adsorption by up to 0.03 eV (2.5%), a wider cell (where the site was the same) by 0.01 eV (1.1%), and more held layers by 0.11 eV (10.4%), where the percentages are of those energies' mean size. By rev-vdW-DF2's static energies this ending would take up more Al even at the film's Al-poor limit, so a lone fragment here binds to a face that would probably be partly covered. The film is taken to be this form of the crystal, though it may grow in another, or be amorphous.", "method": "Plane-wave PAW DFT in our DFT code. rev-vdW-DF2 made the structures and vibrations, from starts that learned potentials proposed, and r²SCAN+rVV10, optB88-vdW and RPBE are single points on those structures. optB88-vdW is close kin to rev-vdW-DF2, so their agreement shows little, and RPBE has no dispersion, so it binds large fragments too weakly. A star marks what is adsorbed. Each fragment is alone in its cell on a clean face, where a film that grows is crowded and rough. Energies are electronic, with no zero-point energy unless they say so. The slab is Al48Cu24, with its lowest 30 atoms held, in a cell of 1.41 nm² by 22.5 Å, with a dipole correction. Its k-mesh is 2×2 shifted for structures and 3×3 shifted for energies, which are extrapolated from a Gaussian smearing of 0.2 eV. Each energy had a search for lower electronic states. rev-vdW-DF2's also tested for a magnet, and the other methods have spin only where it found one. Wavenumbers are with the slab held still, so by the reduced mass the stretch of a bond to one of its atoms is too low, by up to about half where that atom is much the lighter. Reactants and products are each at their lowest found, and apart, from runs that aren't among those timed here. Atoms count as bonded within 1.22 times the sum of their covalent radii plus 0.1 Å, and hollows of different stacking aren't told apart.", "search": "The learned potential PET-MAD began 18 scans and 40 guesses with the bonds half made, and refined the lowest, which it also tried at 24 other places. Another learned potential climbed from 32 copies of the lowest tops. DFT tried 3 of the lowest paths, and a lower one may exist. Moves between sites and conformers are taken to be faster than the step. One calculator jumped between all these structures, which is the likely cause of any warning on its trajectory's energy.", "known_errors": ["Against 15 barriers of small molecules on Ru, Rh, Ir and NiAl, derived from measurements (three are those of functionals that match molecular beams, one of them RPBE), the mean absolute error was 0.41 eV (46% of the mean size) in rev-vdW-DF2, 0.50 (55%) in r²SCAN+rVV10, 0.35 (39%) in optB88-vdW and 0.16 (18%) in RPBE. On average rev-vdW-DF2 put the 7 from the gas 0.56 eV (77%) too low, the 5 splittings on the surface 0.29 eV (31%) too low and the 3 recombinations 0.28 eV (22%) too high. In rev-vdW-DF2, 29 differences between them of over 0.2 eV (0.87 on average) were 58% off, and 86% had the right sign. So rev-vdW-DF2 missed our pass mark (0.2 eV and 25%, with differences under 50% off and 85% right in sign). RPBE met it. Trends between faces are barely tested. No measured case had a halogen, a precursor or a large ligand, or was on Mo or a silicide.", "A random 162 steps were searched again on PET-MAD alone, about three times as hard and from another seed. In rev-vdW-DF2 its top was over 0.1 eV lower (about 14% of a typical barrier) in 24, and that much higher in 11. Only 10 of the lower ones were converged saddles that lead to the products, and those were at most 0.5 eV lower.", "As a test of the program alone, VASP made r²SCAN+rVV10 single points on the same structures for 1099 steps of smaller fragments without spin. Its barriers differed from our DFT code's by a mean 0.004 eV (0.6% of their mean size), and by at most 0.03."], "outcome": "The top is a saddle that was converged on DFT's forces, with a negative curvature along its mode. DFT relaxations from its two sides gave the structures before and after it. Those could stop at 0.05 eV/Å, so either may be a shelf and no true minimum.", "top_above_the_reactants_eV": {"rev-vdW-DF2": 0.47, "r²SCAN+rVV10": 0.3, "optB88-vdW": 0.53, "RPBE": 0.38, "range": "0.23 eV, 55% of their mean size (0.23 eV without RPBE)"}, "reaction_energy_eV": {"rev-vdW-DF2": 0.13, "r²SCAN+rVV10": -0.02, "optB88-vdW": 0.16, "RPBE": -0.02, "range": "0.18 eV, of values near zero (0.18 eV without RPBE)", "signs": "too near zero to tell"}, "rates": {"about": "By transition-state theory, at kT/h over the highest in free energy of the top and the two sides, with no tunnelling, diffusion or count of equivalent paths. Where two fragments meet, a constant is per site, and is to be multiplied by both coverages. The adsorbate's atoms vibrate harmonically on a rigid slab, with imaginary modes and those under 50 cm⁻¹ raised to that, which understates the entropy of what is loosely bound.", "°C": [200, 300, 400], "forward": {"rev-vdW-DF2_zero_point_change_to_the_top_eV": -0.02, "rev-vdW-DF2_prefactor_over_the_top_at_300_°C_per_s": "3.5e+13", "log10_rate_constant_per_s": {"rev-vdW-DF2": [8.7, 9.6, 10.2], "r²SCAN+rVV10": [10.5, 11.1, 11.5], "optB88-vdW": [8.0, 9.0, 9.7], "RPBE": [9.6, 10.4, 10.9], "range": [2.5, 2.1, 1.8], "range_without_RPBE": [2.5, 2.1, 1.8]}}, "backward": {"rev-vdW-DF2_zero_point_change_to_the_top_eV": -0.02, "rev-vdW-DF2_prefactor_over_the_top_at_300_°C_per_s": "3.4e+12", "log10_rate_constant_per_s": {"rev-vdW-DF2": [9.1, 9.7, 10.1], "r²SCAN+rVV10": [9.3, 9.9, 10.3], "optB88-vdW": [8.8, 9.4, 9.9], "RPBE": [8.4, 9.2, 9.7], "range": [0.9, 0.7, 0.6], "range_without_RPBE": [0.5, 0.5, 0.4]}}}, "in_rev-vdW-DF2": {"apart": {"Si(CH3)2(CHCH2)*": "C to 1 Al (×2); Si to 1 Al and 1 Cu", "Si(CH3)2*": "Si to 1 Al and 1 Cu", "CH2CH*": "C to 1 Al and 1 Cu; C to 1 Cu"}, "along_the_path": {"before": {"eV_against_the_top_on_the_structures_mesh": -0.27, "parting_C4–Si6_Å": 1.97, "bonded": "C to 1 Cu; C to 1 Al; Si to 1 Al and 1 Cu"}, "top": {"eV_against_the_top_on_the_structures_mesh": 0.0, "parting_C4–Si6_Å": 2.79, "bonded": "C to 1 Cu; C to 1 Al and 1 Cu; Si to 1 Al and 1 Cu"}, "after": {"eV_against_the_top_on_the_structures_mesh": -0.44, "parting_C4–Si6_Å": 4.33, "bonded": "C to 1 Cu; C to 1 Al and 1 Cu; Si to 1 Al and 1 Cu"}}, "at_the_top": {"bonds_to_the_slab_Å": {"C1–Cu(s)": [2.23], "C4–Al(s)": [2.0], "C4–Cu(s)": [2.22], "Si6–Cu(s)": [2.24], "Si6–Al(s)": [2.67]}, "own_bonds_Å": {"C1–C4": 1.39, "Si6–C7": 1.88, "Si6–C11": 1.88}, "bader_charge_e": -0.6, "bader_charges_e": {"C1": -0.13, "C4": -0.77, "Si6": 1.54, "C7": -0.73, "C11": -0.73}, "work_function_eV": {"clean": 4.6, "with_it": 3.96}, "d_band_centre_of_the_bonded_atoms_when_clean_eV": -3.3, "largest_move_of_a_slab_atom_Å": 0.27, "wavenumbers_cm-1": "49i 42 77 89 110 114 138 152 176 184 249 285 309 449 581 643 656 698 723 744 838 885 928 956 1197 1220 1228 1281 1382 1388 1392 1403 1459 2923 2927 2985 2994 2997 3000 3018 3019 3075", "structure_Å": "C1 0.00 0.00 1.85; H2 -0.96 -0.45 1.60; H3 0.57 -0.51 2.63; C4 0.33 1.28 1.43; H5 1.22 1.73 1.88; Si6 -1.52 3.33 1.82; C7 -0.29 4.22 2.93; H8 0.06 3.56 3.74; H9 -0.80 5.08 3.39; H10 0.57 4.60 2.37; C11 -2.66 2.29 2.90; H12 -3.31 2.98 3.47; H13 -2.09 1.69 3.62; H14 -3.31 1.63 2.32; Cu(s) 1.02 -0.14 -0.13; Al(s) -0.41 2.06 -0.25; Cu(s) -2.04 3.84 -0.29"}}, "run_times": ["a search for a fragment's poses with the learned potential PET-MAD (86 atoms): 612 s on 16 vCPUs (AMD EPYC).", "a search for a step's saddles with the learned potential PET-MAD (86 atoms): 1,279 s on 16 vCPUs (Intel Xeon).", "rev-vdW-DF2 search for a saddle and its ends in our DFT code, with the learned potential PET-MAD choosing the steps (86 atoms): 1,061 s on 16 vCPUs (Intel Xeon).", "rev-vdW-DF2 relaxation of a slab in our DFT code (72 atoms): 53 s on 16 vCPUs (Intel Xeon).", "rev-vdW-DF2 single point on a slab in our DFT code, with a search for lower electronic states, 3 runs (72 to 86 atoms): 18 to 387 s each on 16 vCPUs (AMD EPYC, Intel Xeon).", "r²SCAN+rVV10 single point on a slab in our DFT code, with a search for lower electronic states, 2 runs (72 to 86 atoms): 115 to 152 s each on 16 vCPUs (AMD EPYC, Intel Xeon).", "optB88-vdW single point on a slab in our DFT code, with a search for lower electronic states, 2 runs (72 to 86 atoms): 28 to 41 s each on 16 vCPUs (AMD EPYC).", "RPBE single point on a slab in our DFT code, with a search for lower electronic states, 2 runs (72 to 86 atoms): 21 to 79 s each on 16 vCPUs (AMD EPYC, Intel Xeon).", "searches for saddles and their ends with a learned potential, and not DFT (86 atoms): 38 s on one shared H100.", "rev-vdW-DF2 force constants of an adsorbate by finite differences in our DFT code, 3 runs (86 atoms): 417 to 704 s each on 16 vCPUs (AMD EPYC, Intel Xeon)."]}